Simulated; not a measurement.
{"formula": "Ta3NbFe8", "space_group": "R3m", "property": "magnetocrystalline anisotropy and orbital moments", "method": {"name": "r²SCAN with spin–orbit coupling, in the projected form, by second variation, summed by tetrahedra, without the spins' canting", "program": "dft", "known_error": "On 20 ferromagnetic metals in our tests, given their measured structures and orders, it had the measured easy direction for 16 and the anisotropy constant within a factor of two for 10, but another order can reverse its sign. r²SCAN has no unique form for spins that can tilt. On 60 random magnets with small cells, in the DFT code but with smearing, older PAW data and coarser k-meshes, the spin–orbit part in its multicollinear form, which we trust less, differed from the projected form's by a median of 21%, and had the other sign for 6."}, "notes": ["With so heavy an element, second variation can be a third off a self-consistent result.", "The anisotropy is for 0 K, and includes the dipolar energy. We haven't tested the orbital moments against measurements.", "An element's sites are numbered as they come in the structure.", "The remaining notes are on the crystal's structure and ground state.", "r²SCAN puts the magnetic metals Cr, Fe and Co too low in energy beside many of their compounds, so one that has been made can seem unstable, most of all where that element is among its competing phases.", "r²SCAN can give a metal moments that are too large, or that the real one lacks, and can choose the wrong order."], "caution": "Some of these results are doubtful; see the notes after them.", "structure": {"cell": {"a": 4.854, "c": 23.778}, "sites": [["Ta", "3a", 0, 0, 0], ["Ta", "3a", 0, 0, 0.1254], ["Ta", "3a", 0, 0, 0.501], ["Nb", "3a", 0, 0, 0.6255], ["Fe", "3a", 0, 0, 0.3129], ["Fe", "3a", 0, 0, 0.813], ["Fe", "9b", 0.1665, 0.8335, 0.3967], ["Fe", "9b", 0.1669, 0.8331, 0.896]], "relaxed_in": "r²SCAN", "starting_structure": "a guess, made by putting other elements into another crystal's structure, and relaxing or resizing it with learned potentials"}, "values": {"anisotropy_constant_MJ_per_m3": 0.093, "anisotropy_energy_meV_per_magnetic_atom": 0.012, "easy_axis": "c", "direction_is_clear_of_the_k_point_error": false, "spin_magnetisation_T": 1.22, "orbital_moments_μB": {"spins along c": {"Ta1": 0.031, "Ta2": -0.003, "Ta3": -0.004, "Nb": -0.018, "Fe1": 0.069, "Fe2": 0.086, "Fe3": 0.05, "Fe4": 0.042}, "spins along a": {"Ta1": 0.018, "Ta2": 0.006, "Ta3": 0.012, "Nb": -0.032, "Fe1": 0.04, "Fe2": 0.044, "Fe3": 0.059, "Fe4": 0.056}}}, "ground_state": {"method": "r²SCAN", "program": "dft", "energy_above_hull_meV_per_atom": 4, "magnetic_order": "ferromagnetic"}, "notes_on_the_results": {"notes": ["Spin–orbit coupling is added to the collinear state by second variation. In r²SCAN the spin moments within atomic spheres are Ta1 −0.25, Ta2 −0.34, Ta3 −0.30, Nb −0.11, Fe1 2.45, Fe2 2.39, Fe3 2.42, Fe4 2.42 μB. The magnetic atoms are taken to be those of Fe1, Fe2, Fe3 and Fe4.", "The easy axis comes out as c. Spins at right angles to it, along a, cost 0.0117 meV per magnetic atom more, so K = 0.093 MJ/m³, to within about 0.081 from the k-points and how they are summed. K is too near its error, so which direction is easier isn't settled.", "In meV per magnetic atom, the energy along a less that along c is made of +0.0322 from spin–orbit coupling in second variation with smearing, −0.0204 from removing the smearing and −0.0001 from the dipolar fields between the atoms (without a sample's shape). Half the change in each element's spin–orbit energy is Ta +0.0232, Nb +0.0018, Fe +0.0027. That splits what two elements cause together equally between them, and would add up to the first part if second order were exact. The shares leave out what removing the smearing adds, so they are at best a rough guide to which element causes the anisotropy.", "Orbital moments are means over a site's atoms, projected on orthogonalised (Löwdin) atomic orbitals, in second variation, and positive where parallel to the atom's spin.", "The anisotropy field 2|K|/M would be 0.191 T and the hardness 0.28, but no field, magnetic hardness or energy product is given as a value, since K's sign isn't settled.", "The dipolar part is summed over the spin density of the run without spin–orbit coupling. It leaves out each atom's field on itself, taking an atom to be all the points that lie nearest to it.", "In its projected form, r²SCAN sees the spin density only along the direction that is being tested, so a tilt of the spins away from that direction has no exchange field. Symmetry lets the spins cant when they lie along some of these directions. The projected form leaves out the energy of that canting, which can exceed the whole anisotropy, and reverse its sign.", "The finest k-mesh has 6,912 points. The directions' energies are summed on it by tetrahedra, which have no smearing but converge more slowly with the k-mesh. The density, the spin and orbital moments and the elements' shares have a Gaussian smearing of 0.1 eV. The PAW data and the cutoff, of 561 eV, are the defaults of the DFT code."]}, "run_times": {"this_property": ["r²SCAN single point (12 atoms, 256 k-points, spin-polarised): 38 s on 8 vCPUs (Intel Xeon).", "NumPy and SciPy, dipolar sum over the spin density: 6 s on 8 vCPUs (Intel Xeon).", "r²SCAN single point with force-theorem magnetic anisotropy, continued from the converged state, 2 runs (12 atoms, 256 k-points, spin-polarised): 6.4 min (2,048-point k-mesh for the non-self-consistent bands) and 15 min (6,912-point k-mesh for the non-self-consistent bands) on 8 vCPUs (Intel Xeon).", "Together these used 2.9 vCPU-hours."]}}